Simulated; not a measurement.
{"formula": "Ba2CaB6O12", "space_group": "R-3c", "property": "large polarons", "method": {"name": "r²SCAN, by Fröhlich's model and Feynman's solution of it, from the band masses, the Born charges and the vibrations at Γ", "program": "dft", "known_error": "In our tests on six simple semiconductors and halides, the electrons' coupling lay within 20% of the value that follows from measurements in five (listed by Devreese, arXiv:cond-mat/0004497) and was half of it in CuCl (whose measured phonon we took from memory), and holes, edges of d or f bands and compounds of Pb, Bi or Po weren't tested."}, "notes": ["Masses are in electron masses, at the polar phonons' energy from each band edge, and α is the Fröhlich coupling. The model leaves out short-range forces, which can trap a carrier whatever its α.", "Here k is in the reciprocal vectors of the cell that is given.", "The remaining notes are on the crystal's structure and ground state.", "The gap in r²SCAN is typically 20 to 30% too narrow, by our tests."], "caution": "Some of these results are doubtful; see the notes after them.", "structure": {"cell": {"a": 7.153, "c": 35.59}, "sites": [["Ba", "12c", 0, 0, 0.1462], ["Ca", "6a", 0, 0, 0.25], ["B", "36f", 0.0457, 0.2184, 0.4582], ["O", "36f", 0.0024, 0.2507, 0.7937], ["O", "36f", 0.0437, 0.2107, 0.5428]], "relaxed_in": "r²SCAN", "starting_structure": "a calculated one from the Materials Cloud three-dimensional crystals database, as copied in the data set Massive Atomic Diversity"}, "values": {"electron_frohlich_coupling": 2.98, "electron_polaron_binding_meV": 158, "electron_polaron_mass_m_e": 1.1, "hole_frohlich_coupling": 8.12, "hole_polaron_binding_meV": null, "hole_polaron_mass_m_e": null, "mean_longitudinal_polar_phonon_meV": 51}, "ground_state": {"method": "r²SCAN", "program": "dft", "energy_above_hull_meV_per_atom": 0, "magnetic_order": "none"}, "notes_on_the_results": {"notes": ["ε∞ is 2.74 and ε₀ is 7.00, and 1/ε∞ − 1/ε₀, as a mean over directions, is 0.222. The longitudinal polar modes that screen most lie between 17 and 187 meV. One mean stands for them only roughly.", "Electrons, at Γ: the conductivity mass is 0.55, and α uses ⟨√m⟩² = 0.56. Summed over the polar modes, α is 2.98, and with a mean phonon of 51 meV the length √(ħ/2mω) is 11.5 Å. The polaron is bound by 158 meV, and its mass is 1.1.", "Holes, at a point near k = (0.32, 0.33, 0.84): the conductivity mass is 3.0, and α uses ⟨√m⟩² = 3.9, over 2 bands. Summed over the polar modes, α is 8.12, and with a mean phonon of 49 meV the length √(ħ/2mω) is 4.5 Å. The polaron is bound by 481 meV, and its mass is 470. With the band's anisotropy, the coupling is taken to add to the polaron's mass as α = 10.67 would in a round band. The bands' mixing, which is left out, would make the polaron heavier. By direction and band, the masses run from about 1.4 to 66 or more, so one mass stands for them only roughly. The polaron's binding and mass count as no value, since so strongly coupled a carrier may well trap itself and hop, which a large polaron's model doesn't describe."]}, "run_times": {"this_property": ["r²SCAN DFPT Γ-point phonons, permittivity and Born charges with their ground state (42 atoms, 25 k-points, further k-points of its own for the field's response): 82 s on 16 vCPUs (AMD EPYC).", "r²SCAN single point with band energies, 2 runs (42 atoms, 25 k-points): 26 s (bands at 56 k-points) and 71 s (bands at 393 k-points) on 16 vCPUs (AMD EPYC).", "r²SCAN single point with band energies (42 atoms, 25 k-points, bands at 1 k-point): 12 s on 4 vCPUs (AMD EPYC).", "Together these used 49 vCPU-minutes."]}}